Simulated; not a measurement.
{"formula": "Sc7Sn3", "space_group": "Immm", "property": "plasma frequency and Fermi velocity", "method": {"name": "r²SCAN", "program": "The DFT code and BoltzTraP2 26.3.1", "known_error": "In our tests on 28 metals, its plasma frequencies missed the measured ones by 13% in the median and were mostly too high, most of all in the magnets Fe and FeSn, at 1.7 and 2.6 times the measured."}, "notes": ["BoltzTraP2 interpolated the bands from 684 irreducible k-points. The sums over the Fermi surface are at 300 K, without spin–orbit coupling. The plasma frequency is Drude's, unscreened. All electrons are taken to have one mean free path λ, which isn't calculated. Correlations that make electrons heavier are left out.", "These are the figures of the magnetic order that is given, and can change much with that order.", "The remaining notes are on the crystal's structure and ground state.", "r²SCAN can give a metal moments that are too large, or that the real one lacks, and can choose the wrong order."], "caution": "The crystal's structure or ground state is in some doubt; see the notes after the results.", "structure": {"cell": {"a": 4.865, "b": 6.238, "c": 15.075}, "sites": [["Sc", "2a", 0, 0, 0], ["Sc", "4j", 0.5, 0, 0.3021], ["Sc", "8l", 0, 0.2506, 0.3931], ["Sn", "2d", 0.5, 0, 0.5], ["Sn", "4i", 0, 0, 0.1978]], "relaxed_in": "r²SCAN", "starting_structure": "a calculated one from the Alexandria database"}, "values": {"plasma_frequency_eV": 2.2, "rms_fermi_velocity_1e5_m_per_s": 2.47, "resistivity_times_mean_free_path_1e-16_ohm_m2": 27.7, "lowest_plasma_frequency_eV": 1.63, "highest_plasma_frequency_eV": 2.54, "resistivity_times_mean_free_path_along_best_axis_1e-16_ohm_m2": 21.0, "resistivity_times_mean_free_path_along_worst_axis_1e-16_ohm_m2": 46.7, "spin_polarisation_of_current_percent": 8}, "ground_state": {"method": "r²SCAN", "program": "dft", "energy_above_hull_meV_per_atom": 34, "magnetic_order": "ferromagnetic"}, "notes_on_the_results": {"notes": ["The plasma frequency is 2.54 eV along b, 2.32 along a and 1.63 along c, with a root mean square of 2.20.", "The resistivity times λ is 21.0 × 10⁻¹⁶ Ω m² along b, 25.5 along a and 46.7 along c, with a harmonic mean of 27.7.", "The mean plasma frequency is 1.62 eV for the majority spin and 1.49 eV for the minority spin, which add in squares. In these sums the two spins have 0.48 and 0.21 states per eV and atom, with root-mean-square velocities of 2.18 and 3.02 × 10⁵ m/s. With one relaxation time, the current's spin polarisation is 8%, in favour of the majority spin.", "The remaining notes are on the crystal's structure and ground state.", "The crystal's relaxation moved far from the starting structure.", "The crystal's relaxation began in space group C2/m with 10 atoms in the primitive cell, and ended within 0.03 Å of the higher symmetry of space group Immm."]}, "run_times": {"this_property": ["r²SCAN single point with band energies, 5 runs (10 atoms, 384 k-points, spin-polarised): from 29 s (bands at 94 k-points) to 89 s (bands at 320 k-points) on 16 vCPUs, summing to 4.6 min.", "BoltzTraP2, band interpolation and Boltzmann transport, 3 runs (10 atoms, 12 bands): from 4 s (304 irreducible k-points) to 7 s (684 irreducible k-points) on 4 vCPUs (Intel Xeon), summing to 16 s.", "Together these used 74 vCPU-minutes."]}}